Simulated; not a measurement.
{"formula": "La2MoO6", "space_group": "I4_1/acd", "property": "thermal expansion", "method": {"name": "the quasi-harmonic approximation to first order (Grüneisen's relation), by finite displacements in r²SCAN", "program": "The DFT code for the forces and stresses, with our own scripts for the phonons and their sums", "known_error": "In our test of r²SCAN on 31 insulators without moments, mostly simple and all bonded in three dimensions, the mean coefficient near 300 K was typically 9% from the measured one, and nine in ten were within 20%, while the seven whose axes were compared, all uniaxial, were typically 1 × 10⁻⁶/K off along an axis and 4 at worst, which a crystal that expands more may exceed."}, "notes": ["The phonons are frozen waves at 3 special wavevectors, in supercells of up to 72 atoms, with the crystal pulled and pushed by up to 0.8%.", "The modes and the stiffness are kept as at 0 K, so above 300 K a real crystal's coefficient usually rises further than these do.", "The full quasi-harmonic approximation, which lets the crystal soften as it swells, tends to overshoot in insulators. Here the full approximation takes each frequency as a straight line in the strain. In our test on seven cubic crystals, a fifth to a third of its rise over the first-order value came from that simplification.", "In our test, a finer set of wavevectors typically moved the Grüneisen parameter of a group of modes by under 0.1, but by up to 0.4, and its mean frequency by up to 6%.", "The listed modes are at the volume of 0 K, and their Grüneisen parameters are for pressure from all sides. A single mode's is less sure than a group's, above all at a low frequency.", "Left out are defects, melting and other changes of phase, and any anharmonicity beyond the modes' shift with strain.", "A mean coefficient is over the directions, and at one temperature unless a range is named. The bulk moduli are Reuss's bound. Those at 0 and 300 K are the static lattice's at those temperatures' volumes, so they have only the softening that comes from swelling. The modes are grouped by frequency, and their Grüneisen parameters are weighted by heat capacity. Those, the thermal pressures and any compliances are at the volume of 0 K with zero-point motion, and the mean coefficient is the thermal pressure over three times the modulus there.", "Wavevectors q are in the reciprocal axes of the conventional cell.", "The remaining notes are on the crystal's structure and ground state.", "In a wide-gap oxide of Ti, V, Nb, Ta, Mo or W, the gap in r²SCAN is typically 0 to 15% below the measured edge of absorption, by our tests."], "structure": {"origin_choice": 2, "cell": {"a": 5.8, "c": 32.116}, "sites": [["La", "16d", 0, 0.25, 0.0385], ["Mo", "8a", 0, 0.25, 0.375], ["O", "16e", 0.2439, 0, 0.25], ["O", "32g", 0.1667, 0.0816, 0.8398]], "relaxed_in": "r²SCAN", "starting_structure": "a calculated one from the Materials Project"}, "values": {"mean_linear_expansion_at_300_K_1e-6_per_K": 10.2, "expansion_by_axis_at_300_K_1e-6_per_K": {"a": 11.6, "b": 11.6, "c": 7.5}, "thermal_pressure_by_axis_at_300_K_MPa_per_K": {"a": 3.1, "b": 3.1, "c": 3.1}, "compliances_at_0_K_per_TPa": {"S11 + S12": 6.3, "S13": -2.5, "S33": 7.31}, "mean_linear_expansion_by_temperature_1e-6_per_K": {"100 K": 5.9, "200 K": 9.0, "300 K": 10.2, "400 K": 10.8, "500 K": 11.0, "700 K": 11.3, "1000 K": 11.5, "1300 K": 11.5}, "mean_linear_expansion_from_300_to_1000_K_1e-6_per_K": 11.2, "fully_quasi_harmonic_expansion_at_300_K_1e-6_per_K": 10.8, "mean_gruneisen_parameter_at_300_K": 1.43, "mean_frequency_by_third_of_the_modes_cm-1": {"lowest": 113, "middle": 275, "highest": 603}, "gruneisen_parameter_by_third_of_the_modes": {"lowest": 1.8, "middle": 1.5, "highest": 0.8}, "part_of_mean_expansion_by_third_of_the_modes_1e-6_per_K": {"lowest": 5.1, "middle": 3.8, "highest": 1.3}, "thermal_pressure_at_300_K_MPa_per_K": 3.1, "zero_point_swelling_percent_of_volume": 0.59, "volume_at_300_K_Å3_per_atom": 15.18, "density_at_300_K_g_per_cm3": 5.71, "static_bulk_modulus_GPa": 103, "bulk_modulus_at_0_K_GPa": 101, "bulk_modulus_at_300_K_GPa": 98, "heat_capacity_at_constant_pressure_at_300_K_J_per_K_mol_atoms": 20.0, "specific_heat_at_300_K_J_per_g_K": 0.383, "calculated_wavevectors": [{"at": "q = (0, 0, 1)", "percent_of_zone": 25.0, "modes_as_cm-1_and_gruneisen_parameter": [[29, 2.6], [29, 2.6], [29, 2.6], [29, 2.6], [58, 1.4], [58, 1.4], [73, 0.8], [73, 0.8], [75, 1.0], [75, 1.0], [79, 1.1], [79, 1.1], [81, 0.9], [81, 0.9], [109, 2.5], [109, 2.5], [118, 2.1], [118, 2.1], [124, 1.6], [124, 1.6], [124, 2.2], [124, 2.2], [128, 1.6], [128, 1.6], [129, 1.1], [129, 1.1], [131, 1.9], [131, 1.9], [133, 1.7], [133, 1.7], [140, 5.5], [140, 5.5], [159, 1.4], [159, 1.4], [179, 1.8], [179, 1.8], [201, 1.22], [201, 1.22], [203, 1.15], [203, 1.15], [217, 1.4], [217, 1.4], [229, 1.79], [229, 1.79], [232, 1.73], [232, 1.73], [239, 2.74], [239, 2.74], [249, 2.15], [249, 2.15], [257, 2.12], [257, 2.12], [265, 2.1], [265, 2.1], [277, 1.21], [277, 1.21], [284, 2.16], [284, 2.16], [288, 1.5], [288, 1.5], [294, 0.84], [294, 0.84], [306, -0.61], [306, -0.61], [309, 1.58], [309, 1.58], [326, 0.29], [326, 0.29], [332, 0.88], [332, 0.88], [333, 0.83], [333, 0.83], [360, 1.19], [360, 1.19], [365, 1.11], [365, 1.11], [366, 1.16], [366, 1.16], [422, 1.37], [422, 1.37], [422, 1.37], [422, 1.37], [425, 0.54], [425, 0.54], [431, 0.56], [431, 0.56], [530, 1.0], [530, 1.0], [533, 0.99], [533, 0.99], [534, 0.92], [534, 0.92], [755, 0.26], [755, 0.26], [761, 0.27], [761, 0.27], [761, 0.27], [761, 0.27], [798, 0.27], [798, 0.27], [798, 0.26], [798, 0.26], [869, 0.19], [869, 0.19], [884, 0.26], [884, 0.26], [915, 0.29], [915, 0.29]]}, {"at": "q = (1/2, 0, 1/2)", "percent_of_zone": 50.0, "modes_as_cm-1_and_gruneisen_parameter": [[66, 1.7], [66, 1.7], [67, 1.8], [67, 1.8], [73, 1.6], [73, 1.6], [78, 1.6], [78, 1.6], [91, 2.5], [91, 2.5], [94, 2.6], [94, 2.6], [96, 2.8], [96, 2.8], [104, 2.1], [104, 2.1], [108, 1.6], [108, 1.6], [116, 1.4], [116, 1.4], [126, 1.7], [126, 1.7], [132, 2.4], [132, 2.4], [140, 2.3], [140, 2.3], [142, 2.6], [142, 2.6], [163, 1.8], [163, 1.8], [163, 1.7], [163, 1.7], [187, 1.24], [187, 1.24], [189, 1.37], [189, 1.37], [197, 3.32], [197, 3.32], [199, 3.16], [199, 3.16], [201, 1.61], [201, 1.61], [207, 1.1], [207, 1.1], [216, 0.95], [216, 0.95], [221, 0.81], [221, 0.81], [260, 2.37], [260, 2.37], [266, 2.3], [266, 2.3], [280, 0.97], [280, 0.97], [283, 0.86], [283, 0.86], [288, 0.79], [288, 0.79], [292, 0.8], [292, 0.8], [306, 0.99], [306, 0.99], [310, 0.97], [310, 0.97], [328, 1.08], [328, 1.08], [335, 1.05], [335, 1.05], [347, 1.45], [347, 1.45], [357, 1.53], [357, 1.53], [374, 1.13], [374, 1.13], [380, 1.19], [380, 1.19], [404, 0.67], [404, 0.67], [405, 0.69], [405, 0.69], [408, 0.76], [408, 0.76], [411, 0.75], [411, 0.75], [475, 0.99], [475, 0.99], [487, 0.98], [487, 0.98], [492, 1.03], [492, 1.03], [493, 1.02], [493, 1.02], [777, 0.26], [777, 0.26], [777, 0.26], [777, 0.26], [803, 0.28], [803, 0.28], [804, 0.3], [804, 0.3], [814, 0.27], [814, 0.27], [816, 0.29], [816, 0.29], [881, 0.24], [881, 0.24], [881, 0.25], [881, 0.25]]}, {"at": "q = (1/2, 1/2, 0)", "percent_of_zone": 25.0, "modes_as_cm-1_and_gruneisen_parameter": [[49, -2.3], [49, -2.3], [51, -2.2], [51, -2.2], [87, -0.9], [87, -0.9], [89, -0.8], [89, -0.8], [94, 3.9], [94, 3.9], [96, 3.5], [96, 3.5], [101, 1.2], [101, 1.2], [101, 1.2], [101, 1.2], [103, 1.7], [103, 1.7], [103, 1.7], [103, 1.7], [108, 2.3], [108, 2.3], [113, 2.2], [113, 2.2], [122, 1.4], [122, 1.4], [124, 1.6], [124, 1.6], [149, 1.8], [149, 1.8], [150, 1.8], [150, 1.8], [182, 2.12], [182, 2.12], [183, 2.0], [183, 2.0], [188, 1.84], [188, 1.84], [189, 1.74], [189, 1.74], [192, 3.86], [192, 3.86], [192, 3.86], [192, 3.86], [254, 1.62], [254, 1.62], [254, 1.62], [254, 1.62], [298, 1.05], [298, 1.05], [300, 1.1], [300, 1.1], [307, 0.62], [307, 0.62], [317, 0.31], [317, 0.31], [318, 1.18], [318, 1.18], [318, 1.13], [318, 1.13], [322, 1.19], [322, 1.19], [337, 1.0], [337, 1.0], [340, 0.48], [340, 0.48], [348, 0.73], [348, 0.73], [352, 1.59], [352, 1.59], [353, 1.57], [353, 1.57], [362, 1.57], [362, 1.57], [364, 1.44], [364, 1.44], [378, 1.25], [378, 1.25], [379, 1.19], [379, 1.19], [426, 0.56], [426, 0.56], [426, 0.56], [426, 0.56], [466, 0.99], [466, 0.99], [467, 0.99], [467, 0.99], [469, 0.96], [469, 0.96], [470, 0.96], [470, 0.96], [778, 0.29], [778, 0.29], [779, 0.3], [779, 0.3], [783, 0.23], [783, 0.23], [784, 0.23], [784, 0.23], [818, 0.29], [818, 0.29], [819, 0.29], [819, 0.29], [881, 0.24], [881, 0.24], [881, 0.24], [881, 0.24]]}]}, "measured": ["Measured on La2MoO6 (I-42m): volume 14.85 Å³/atom (diffraction)."], "ground_state": {"method": "r²SCAN", "program": "dft", "energy_above_hull_meV_per_atom": 0, "magnetic_order": "none"}, "notes_on_the_results": {"notes": ["The wavevectors were chosen by the learned potentials PET-MAD and PET-OMat, which give 10.2 and 11.1 × 10⁻⁶/K for the mean coefficient, on structures that the potentials relaxed and DFT didn't. In our tests on smaller cells such a set typically missed a denser one's mean coefficient by 1%, and one time in ten by 4%, and an axis by three times as much.", "Modes with a negative Grüneisen parameter cancel 3% of what the rest adds to the mean coefficient.", "In DFT the crystal has no imaginary mode at the wavevectors that were calculated for these numbers, near the volume that zero-point motion gives it. It is stable throughout the zone in the learned potentials PET-MAD and PET-OMat, on structures that the potentials relaxed and DFT didn't.", "A separate calculation of its harmonic spectrum, by frozen waves, found no imaginary mode at its own wavevectors."]}, "run_times": {"this_property": ["The learned potential PET-MAD, relaxation, and quasi-harmonic phonons in supercells (36-atom unit cell): 4.9 min on 16 vCPUs (AMD EPYC).", "The learned potential PET-OMat, relaxation, and quasi-harmonic phonons in supercells (36-atom unit cell): 2.7 min on 16 vCPUs (Intel Xeon).", "r²SCAN single point, 20 runs (36 atoms, 49 k-points): 27 to 37 s each on 4 vCPUs (AMD EPYC), summing to 11 min.", "r²SCAN single point, 196 runs (72 atoms): from 35 s (16 k-points) to 87 s (25 k-points) on 16 vCPUs (AMD EPYC), summing to 2.8 h.", "Together these used 47 vCPU-hours."]}}